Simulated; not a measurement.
{"formula": "La2Pt2Ga", "space_group": "C2/c", "property": "plasma frequency and Fermi velocity", "method": {"name": "r²SCAN", "program": "The DFT code and BoltzTraP2 26.3.1", "known_error": "In our tests on 28 metals, its plasma frequencies missed the measured ones by 13% in the median and were mostly too high, most of all in the magnets Fe and FeSn, at 1.7 and 2.6 times the measured."}, "notes": ["BoltzTraP2 interpolated the bands from 690 irreducible k-points. The sums over the Fermi surface are at 300 K, without spin–orbit coupling. The plasma frequency is Drude's, unscreened. All electrons are taken to have one mean free path λ, which isn't calculated. Correlations that make electrons heavier are left out."], "structure": {"cell": {"a": 9.959, "b": 5.753, "c": 8.25, "beta": 105.05}, "sites": [["La", "8f", 0.1501, 0.1442, 0.1516], ["Pt", "8f", 0.13, 0.3708, 0.5001], ["Ga", "4e", 0, 0.6542, 0.25]], "relaxed_in": "r²SCAN", "starting_structure": "a calculated one from the Alexandria database"}, "values": {"plasma_frequency_eV": 2.63, "rms_fermi_velocity_1e5_m_per_s": 3.2, "resistivity_times_mean_free_path_1e-16_ohm_m2": 23.9, "lowest_plasma_frequency_eV": 2.49, "highest_plasma_frequency_eV": 2.87, "resistivity_times_mean_free_path_along_best_axis_1e-16_ohm_m2": 21.7, "resistivity_times_mean_free_path_along_worst_axis_1e-16_ohm_m2": 26.0}, "ground_state": {"method": "r²SCAN", "program": "dft", "energy_above_hull_meV_per_atom": 62, "magnetic_order": "none"}, "notes_on_the_results": {"notes": ["The plasma frequency is 2.87 eV at 6° from c, 2.51 along b and 2.49 at 6° from the normal to the bc plane, with a root mean square of 2.63. On their own k-mesh, these sums have 0.59 states per eV and atom at the Fermi level.", "The resistivity times λ is 21.7 × 10⁻¹⁶ Ω m² at 4° from c, 24.5 at 4° from the normal to the bc plane and 26.0 along b, with a harmonic mean of 23.9."]}, "run_times": {"this_property": ["r²SCAN single point with band energies, 5 runs (10 atoms, 196 k-points): from 21 s (bands at 93 k-points) to 64 s (bands at 252 k-points) on 16 vCPUs (Intel Xeon), summing to 3.5 min.", "BoltzTraP2, band interpolation and Boltzmann transport, 3 runs (10 atoms): from 3 s (8 bands, 252 irreducible k-points) to 5 s (8 bands, 690 irreducible k-points) on 4 vCPUs (Intel Xeon), summing to 12 s.", "Together these used 56 vCPU-minutes."]}}